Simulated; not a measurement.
{"material": "amorphous B₆₆N₂₅Si₉ at 2.382 g/cm³", "family": "covalent amorphous films", "design": {"base": "B", "second": "Si", "second_percent": 9, "third": "N", "third_percent": 25, "fourth": null, "fourth_percent": 0, "packing": 83}, "nominal_atomic_percent": {"B": 66.0, "N": 25.0, "Si": 9.0}, "method": "One cell of this glass, which learned potentials quenched from the melt and DFT then relaxed. One cell's values scatter about the glass's. Springs hindered gas molecules from forming while it was hot, and where there is Si they also hinder any O from bonding to C or H. The density is an input. So fast a quench leaves far more dangling bonds than a real film has, and the composition may really crystallise or unmix. VASP then calculated the cells in r²SCAN+rVV10 at one k-point, without spin. A cell counts as relaxed if no force is over 0.15 eV/Å. A learned potential proposes how the ions follow a strain or a field, and directions in which it slides are pinned. That can leave one cell's modulus a fifth too high. The moduli are Voigt's averages, an upper bound. Neighbours are counted within 0.4 Å of the sum of their covalent radii but not across four-membered rings, and their means are over the atoms other than hydrogen. The mean bond length averages each kind of bond's median, and leaves out bonds to hydrogen. The formation energy is from the elements' crystals and molecules, whose runs had their own cutoff and k-meshes, with no correction. The electrons' responses are plain r²SCAN's. The spectrum is of independent electrons on a finer mesh, with the empty bands raised by HSE06's shift. The index is at 633 nm, from ε∞ in a finite field, with that spectrum's dispersion. A defect's absorption can pull a cell's index below √ε∞.", "check_against_measurements": {"summary": "Against measurements on deposited films, at their measured densities, this method's mean error, and its root-mean-square error in a change, were: Young's modulus 15% high and 31% (9 cases, and 4 with no value); index 31% high and 76% (10 cases, and 7 with no value); dielectric constant κ 4% low and 23% (13 cases, and 1 with no value). Over amorphous materials of all sorts, they were 1% high and 2% for 50 bond lengths, and 1% high and 13% for 53 coordination numbers. The index did no better than predicting no change. No formation energy or thermal conductivity was compared.", "properties": {"Young's modulus": {"bar": "missed, with an error in a change of 31%, against a bar of 22% and 143% for predicting no change", "least_change_taken_as_resolved": "37%"}, "dielectric constant κ": {"bar": "missed, with an error in a change of 23%, against a bar of 15% and 40% for predicting no change", "least_change_taken_as_resolved": "27%"}, "mean bond length": {"bar": "missed, with an error in a change of 2.7% among films, against a bar of 2% and 22% for predicting no change", "least_change_taken_as_resolved": "4%"}, "mean coordination number": {"bar": "missed, with an error in a change of 13% (15% among films), against a bar of 10% and 69% for predicting no change", "least_change_taken_as_resolved": "17%"}}, "failed": {"refractive index": "an error in a change of 76%, against a bar of 3.5% and 18% for predicting no change"}}, "atoms_in_the_cell": {"B": 67, "N": 25, "Si": 9}, "density_g_per_cm3": 2.382, "youngs_modulus_gpa": 239.405, "mean_coordination": 4.337, "mean_bond_length_angstrom": 1.717, "formation_energy_ev_per_atom": -0.291, "pressure_gpa": -1.213, "bulk_modulus_gpa": 162.421, "shear_modulus_gpa": 95.431, "hse06_gap_between_levels_at_gamma_ev": 1.016, "failures": ["It gave no response to a field. Its ε∞ was very uneven or far too large, as a level in the gap can make it, and is left out."], "structure_from_the_learned_potential": {"cubic_cell_side_angstrom": 9.744, "positions_angstrom": {"B": [[4.586, 5.872, 4.881], [9.706, 6.143, 3.454], [1.336, 0.688, 2.014], [9.092, 1.406, 6.246], [3.736, 0.56, 7.327], [2.347, 5.998, 5.562], [3.577, 3.882, 6.175], [7.244, 1.974, 1.237], [3.444, 5.996, 9.519], [1.513, 7.594, 0.153], [5.549, 9.491, 8.842], [6.632, 7.055, 2.793], [6.981, 0.506, 2.103], [0.244, 3.79, 7.652], [8.2, 8.306, 3.47], [8.859, 7.183, 1.124], [9.7, 1.577, 2.868], [6.085, 1.36, 8.588], [3.051, 0.893, 1.874], [3.439, 8.057, 8.379], [1.788, 5.659, 1.751], [0.326, 0.966, 7.537], [8.612, 0.844, 1.546], [9.127, 3.216, 6.157], [1.0, 3.938, 6.01], [0.09, 6.032, 6.804], [7.346, 3.505, 1.678], [6.823, 8.837, 1.272], [4.938, 5.224, 3.341], [6.36, 7.129, 9.428], [8.85, 2.592, 1.591], [0.122, 9.486, 1.203], [6.862, 4.135, 8.563], [6.941, 1.143, 3.816], [8.341, 0.31, 3.269], [3.81, 9.523, 4.539], [4.241, 2.053, 2.313], [6.46, 3.061, 3.185], [8.343, 4.823, 1.805], [2.405, 2.67, 5.621], [5.509, 4.635, 7.503], [3.704, 1.983, 0.7], [0.806, 0.5, 5.976], [9.078, 2.356, 7.751], [4.068, 2.812, 4.995], [4.196, 3.404, 7.873], [7.833, 7.685, 7.191], [6.332, 7.807, 5.359], [2.207, 1.192, 6.811], [5.75, 1.495, 2.776], [5.147, 3.106, 6.451], [6.446, 2.823, 9.634], [3.539, 1.196, 5.465], [5.181, 4.075, 9.157], [6.804, 3.631, 6.811], [4.665, 3.437, 3.464], [5.58, 5.971, 0.886], [4.591, 6.062, 7.069], [4.778, 1.818, 7.548], [2.105, 1.427, 0.521], [2.596, 9.519, 3.037], [4.754, 2.355, 9.229], [7.425, 2.513, 8.17], [6.35, 1.887, 6.922], [9.578, 7.979, 5.434], [3.852, 7.939, 5.1], [4.14, 0.589, 3.187]], "N": [[6.86, 7.694, 4.038], [8.754, 5.766, 0.787], [1.222, 6.38, 2.831], [4.457, 4.998, 0.431], [1.964, 4.185, 1.76], [9.114, 7.282, 6.619], [0.208, 8.072, 0.766], [2.272, 6.395, 0.554], [2.612, 7.25, 4.95], [3.617, 5.327, 5.927], [7.036, 8.631, 6.344], [0.748, 9.019, 5.265], [9.582, 5.199, 7.918], [1.066, 5.418, 5.82], [9.406, 7.462, 4.052], [8.718, 5.086, 3.224], [5.679, 6.079, 2.317], [7.9, 4.031, 5.869], [3.868, 6.672, 8.299], [6.114, 8.535, 0.07], [4.336, 9.164, 8.057], [2.135, 8.403, 8.892], [7.714, 7.735, 1.946], [5.035, 7.074, 5.699], [7.357, 6.953, 8.375]], "Si": [[0.971, 2.877, 1.178], [7.3, 0.59, 5.762], [7.767, 4.032, 4.195], [1.69, 0.339, 8.699], [8.202, 5.491, 8.891], [1.472, 8.058, 3.83], [0.509, 2.216, 4.682], [2.13, 3.057, 7.694], [3.67, 3.908, 1.738]]}}, "structure_relaxed_by_dft": {"cubic_cell_side_angstrom": 9.744, "positions_angstrom": {"B": [[4.702, 5.79, 4.906], [0.028, 6.198, 3.492], [1.207, 0.718, 1.788], [9.105, 1.437, 6.196], [3.688, 0.475, 7.315], [2.395, 6.091, 5.538], [3.545, 3.907, 6.128], [7.251, 2.008, 1.133], [3.407, 5.949, 9.519], [1.452, 7.557, 0.132], [5.537, 9.445, 8.792], [6.634, 7.05, 2.781], [6.936, 0.603, 2.094], [0.275, 3.819, 7.662], [8.206, 8.326, 3.427], [8.788, 7.164, 1.102], [9.688, 1.616, 2.824], [6.045, 1.3, 8.484], [3.018, 0.775, 1.814], [3.402, 8.019, 8.374], [1.788, 5.656, 1.776], [0.248, 0.958, 7.572], [8.546, 0.825, 1.457], [9.179, 3.254, 6.188], [1.026, 4.006, 6.037], [0.133, 6.089, 6.877], [7.363, 3.44, 1.935], [6.751, 8.893, 1.26], [5.228, 5.053, 3.42], [6.323, 7.121, 9.447], [8.813, 2.633, 1.598], [9.739, 9.471, 1.044], [6.831, 4.089, 8.574], [6.925, 0.922, 3.795], [8.352, 0.324, 3.161], [4.075, 9.633, 4.732], [4.31, 1.861, 2.31], [6.347, 3.589, 3.279], [8.429, 4.79, 1.917], [2.421, 2.649, 5.595], [5.493, 4.614, 7.507], [3.741, 1.929, 0.69], [0.827, 0.51, 6.039], [9.083, 2.366, 7.749], [4.072, 2.807, 4.996], [4.168, 3.391, 7.837], [7.856, 7.685, 7.243], [6.379, 7.791, 5.359], [2.206, 1.216, 6.831], [6.011, 1.99, 2.702], [5.137, 3.104, 6.399], [6.408, 2.691, 9.54], [3.764, 1.252, 5.762], [5.169, 4.006, 9.142], [6.809, 3.619, 6.824], [4.653, 3.221, 3.442], [5.559, 5.953, 0.891], [4.601, 6.039, 7.087], [4.763, 1.802, 7.431], [2.16, 1.432, 0.442], [2.25, 9.51, 2.822], [4.718, 2.281, 9.145], [7.412, 2.487, 8.119], [6.354, 1.87, 6.867], [9.574, 8.027, 5.476], [3.969, 7.984, 5.14], [3.691, 0.432, 3.251]], "N": [[6.885, 7.685, 4.027], [8.702, 5.713, 0.847], [1.268, 6.402, 2.86], [4.435, 4.946, 0.443], [1.975, 4.176, 1.81], [9.143, 7.32, 6.674], [0.12, 8.029, 0.685], [2.239, 6.36, 0.546], [2.711, 7.334, 4.897], [3.633, 5.346, 5.882], [7.067, 8.619, 6.342], [0.779, 9.029, 5.32], [9.606, 5.222, 7.975], [1.122, 5.508, 5.88], [9.413, 7.518, 4.058], [8.812, 5.14, 3.29], [5.718, 6.039, 2.31], [7.925, 4.078, 5.934], [3.832, 6.631, 8.293], [6.051, 8.531, 0.071], [4.307, 9.102, 8.024], [2.099, 8.375, 8.889], [7.659, 7.768, 1.91], [5.101, 7.036, 5.689], [7.355, 6.936, 8.419]], "Si": [[0.975, 2.833, 1.276], [7.307, 0.584, 5.743], [7.759, 4.289, 4.304], [1.673, 0.32, 8.683], [8.191, 5.446, 8.92], [1.451, 8.092, 3.851], [0.559, 2.248, 4.679], [2.147, 3.076, 7.696], [3.652, 3.798, 1.733]]}}, "run_times": ["melt and quenches on learned NEPs in LAMMPS, and an anneal on PET-MAD-S 1.6, 6 runs (99 to 101 atoms): 4,266 to 5,159 s each on 4 vCPUs (AMD EPYC, Intel Xeon).", "r²SCAN+rVV10 relaxation in VASP, 5 runs (99 to 101 atoms): 422 to 912 s each on 16 vCPUs (AMD EPYC, Intel Xeon).", "r²SCAN response to a field in VASP, 3 runs (99 to 101 atoms): 1,194 to 1,526 s each on 16 vCPUs (AMD EPYC).", "r²SCAN+rVV10 force constants in VASP, 2 runs (99 to 101 atoms): 439 to 562 s each on 16 vCPUs (AMD EPYC).", "r²SCAN+rVV10 elastic constants in VASP, 5 runs (99 to 101 atoms): 662 to 980 s each on 16 vCPUs (AMD EPYC, Intel Xeon).", "HSE06 levels in VASP, 3 runs (99 to 101 atoms): 66 to 72 s each on 16 vCPUs (AMD EPYC).", "r²SCAN optical spectrum in VASP, 3 runs (99 to 101 atoms): 270 to 364 s each on 16 vCPUs (AMD EPYC, Intel Xeon).", "a step, with no result: 4,136 s on 16 vCPUs (AMD EPYC)."]}